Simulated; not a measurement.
{"material": "amorphous Ge₂₁S₆₅Te₁₄", "nominal_atomic_percent": {"Ge": 21.0, "S": 65.0, "Te": 14.0}, "how_its_cells_were_made": "A learned potential (a NEP) cooled 6 melts of about 100 atoms (starting temperature 1200 K) at 0.7 K/ps, under 0.3 GPa, and another, PET-MAD, annealed them. VASP, in r²SCAN+rVV10 without spin, then relaxed each glass's atoms and volume at 0 K. The melts were cooled under a load, which was chosen to bring six trial glasses near their measured densities. So fast a quench leaves more disorder than a real glass has, and the composition may really crystallise or unmix.", "cell": "Number 5 of 6. One cell's values scatter about the glass's.", "atoms_in_the_cell": {"Ge": 21, "S": 65, "Te": 14}, "structure": {"method": "A learned potential's quench, last relaxed in r²SCAN+rVV10 by our DFT code.", "cubic_cell_side_angstrom": 14.221, "positions_angstrom": {"Ge": [[10.68, 11.55, 7.22], [10.72, 10.39, 4.05], [6.97, 6.33, 3.68], [9.32, 13.2, 5.38], [1.48, 4.93, 5.16], [7.02, 13.26, 13.34], [1.1, 13.15, 7.94], [13.38, 10.6, 8.95], [1.65, 1.43, 5.49], [0.55, 7.3, 8.17], [11.67, 13.09, 13.8], [7.89, 5.36, 6.82], [5.99, 8.06, 6.4], [12.0, 8.03, 1.89], [9.64, 1.06, 13.67], [3.14, 12.41, 5.33], [8.48, 4.28, 13.62], [3.3, 9.15, 6.61], [13.0, 4.9, 10.0], [10.68, 3.57, 7.87], [10.13, 5.83, 11.68]], "S": [[4.99, 12.63, 12.63], [8.39, 12.01, 12.1], [5.18, 12.49, 4.41], [6.96, 8.73, 11.69], [12.05, 5.76, 1.67], [9.72, 6.18, 5.84], [9.97, 2.99, 0.51], [5.36, 0.33, 4.23], [0.85, 5.73, 9.73], [1.99, 5.82, 3.25], [3.88, 7.66, 11.49], [8.41, 3.54, 7.97], [2.21, 8.78, 8.5], [11.43, 5.59, 8.56], [0.65, 13.23, 10.12], [6.68, 13.01, 1.31], [11.34, 11.45, 9.32], [5.37, 3.21, 10.26], [2.74, 8.81, 12.75], [0.47, 0.95, 7.32], [8.5, 1.0, 4.9], [3.61, 2.48, 5.85], [14.06, 2.26, 13.45], [12.29, 8.26, 13.88], [7.6, 1.12, 12.77], [13.26, 2.72, 9.58], [5.36, 6.16, 2.11], [10.94, 9.6, 6.14], [13.2, 10.04, 13.49], [13.65, 13.24, 0.61], [5.28, 10.0, 7.23], [14.15, 11.47, 7.05], [8.8, 4.06, 11.4], [11.31, 0.47, 12.29], [5.21, 9.55, 0.92], [9.0, 9.05, 11.47], [2.43, 10.33, 4.9], [12.92, 8.44, 8.8], [9.43, 6.35, 13.73], [10.05, 8.74, 2.7], [11.28, 2.15, 9.49], [11.58, 3.05, 5.96], [0.14, 6.55, 6.12], [12.3, 5.34, 12.04], [9.9, 13.58, 0.89], [7.16, 8.39, 4.54], [9.06, 11.81, 3.65], [1.8, 13.81, 4.19], [9.72, 7.55, 10.28], [12.68, 11.15, 3.3], [8.72, 5.7, 2.52], [8.52, 12.16, 7.19], [6.81, 14.06, 9.18], [3.28, 12.78, 7.52], [11.68, 11.17, 12.65], [6.47, 4.06, 0.13], [7.04, 7.01, 8.05], [12.18, 4.97, 3.52], [11.45, 13.27, 6.0], [0.42, 2.99, 4.5], [4.01, 7.2, 5.82], [6.44, 4.78, 5.23], [2.83, 4.12, 6.8], [0.59, 11.22, 10.57], [6.62, 0.93, 5.73]], "Te": [[1.86, 7.6, 0.33], [13.41, 1.27, 1.33], [5.08, 5.78, 12.86], [13.83, 9.03, 3.39], [1.07, 4.2, 14.16], [4.3, 13.15, 0.86], [3.4, 3.71, 11.67], [3.89, 8.06, 2.39], [6.87, 8.08, 14.08], [9.94, 4.3, 4.35], [3.14, 3.12, 1.39], [4.81, 1.14, 9.17], [3.89, 1.45, 13.54], [6.71, 11.93, 10.38]]}}, "density": {"method": "The volume that VASP's r²SCAN+rVV10 gave after the learned potential's quench.", "known_error": "It was about 4% under the measured density in 32 chalcogenide glasses and films.", "g_per_cm3": 3.11}, "thermal_conductivity": {"method": "Calculated by the harmonic theory of Allen and Feldman, in r²SCAN+rVV10 without spin, by our plane-wave PAW DFT code. That relaxed the cell's atoms again at its volume, to 0.003 eV/Å, and found its force constants by perturbation theory, at 300 eV and Γ. They were interpolated to 4×4×4 wavevectors, with the long-ranged forces of the Born charges. A mode's diffusivity sums its couplings to the others by the heat flux, and we gave that sum's delta function a Gaussian's standard deviation of 0.55 meV, which is four spacings of the lower half of the modes. The modes have Bose–Einstein statistics, and the structure is frozen at every temperature. Anharmonicity, the long free paths of sound waves, any electrons' heat and a film's interfaces are left out.", "known_error": "It usually reads low, and it failed its check on changes. For about 35 chalcogenide glasses and films at room temperature, it gave a median of about 0.75 of the measured value, and 0.6 to 1.15 for eight in ten. Most bulk selenides read about 0.7, as did Ge₂Sb₂Te₅, the best-measured film, while one laboratory's films and two Te-rich glasses mostly read high. It followed the changes among bulk Ge–Ga–Se glasses, but among like tellurides it did worse than assuming none. Other temperatures are unchecked, and many such glasses soften or crystallise below 600 K.", "cautions": ["Some of these results are doubtful; see the notes after them."], "at_300_k_w_per_m_k": 0.15, "along_x_y_and_z_at_300_k_w_per_m_k": [0.166, 0.17, 0.115], "by_temperature_w_per_m_k": {"100 K": 0.124, "150 K": 0.137, "200 K": 0.144, "250 K": 0.148, "300 K": 0.15, "400 K": 0.153, "500 K": 0.154, "600 K": 0.155}, "notes_on_the_results": {"cautions": ["In this cell, some interpolated modes away from Γ are imaginary, and are left out."]}}, "dielectric_response": {"method": "Perturbation theory in r²SCAN+rVV10 by our DFT code, on one shifted k-point, with the ions' part from the harmonic modes at Γ. One soft mode can dominate that part in a cell.", "known_error": "These weren't checked against measurements, and defect levels in a quenched cell's gap can inflate them. In 99 chalcogenide cells the electronic constant was a median 6% above that of a method in VASP, and the static one 9%.", "electronic_dielectric_constant": 5.62, "static_dielectric_constant": 9.47, "mean_born_charges_e": {"Ge": 2.55, "S": -1.0, "Te": 0.83}}, "run_times": ["r²SCAN+rVV10 relaxation, perturbation theory with a field and Allen–Feldman sums in our DFT code (100 atoms): 683 s on 16 vCPUs (AMD EPYC)."]}